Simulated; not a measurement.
{"formula": "BaSnGeO5", "space_group": "C2/c", "property": "refractive index and optical absorption", "method": {"name": "r²SCAN by independent particles, moved to HSE06's gap, without excitons, local fields, phonons or spin–orbit coupling", "program": "dft", "known_error": "In our tests on 54 crystals with direct gaps over 1.2 eV, it missed the refractive index measured below the gap by 3% on average, while Abbe numbers were about a quarter too high, and absorption near the edge was often only half the measured."}, "notes": ["The remaining notes are on the crystal's structure and ground state.", "The gap in r²SCAN is typically 20 to 30% too narrow, by our tests."], "structure": {"cell": {"a": 7.101, "b": 9.57, "c": 7.412, "beta": 113.46}, "sites": [["Ba", "4e", 0, 0.3382, 0.25], ["Sn", "4a", 0, 0, 0], ["Ge", "4e", 0, 0.6918, 0.25], ["O", "4e", 0, 0.0688, 0.25], ["O", "8f", 0.096, 0.2026, 0.6099], ["O", "8f", 0.1896, 0.4205, 0.9142]], "relaxed_in": "r²SCAN", "starting_structure": "a calculated one from the Alexandria database"}, "values": {"refractive_index_at_long_wavelengths": 1.84, "electronic_permittivity": 3.39, "refractive_index_at_589_nm": 1.87, "refractive_index_at_589_nm_by_polarisation": {"at 11° from a": 1.85, "at 35° from c": 1.87, "along b": 1.89}, "birefringence_at_long_wavelengths": 0.041, "birefringence_at_589_nm": 0.042, "abbe_number": 40, "onset_of_direct_absorption_at_1_per_μm_eV": 4.48, "onset_above_band_gap_eV": 0.42, "onset_of_direct_absorption_at_10_per_μm_eV": 5.27, "direct_absorption_at_589_nm_per_μm": 0, "efficiency_of_an_ideal_solar_cell_0.5_μm_thick_by_direct_absorption_percent": 0.0}, "ground_state": {"method": "r²SCAN", "program": "dft", "energy_above_hull_meV_per_atom": 19, "magnetic_order": "none"}, "notes_on_the_results": {"notes": ["Every transition is moved up by 1.06 eV, which makes the least direct gap 4.17 eV, as in HSE06. The band gap in HSE06 is 4.06 eV, and without phonons nothing is absorbed between the two.", "The transition across r²SCAN's least direct gap, at Γ, is forbidden or nearly so: its Kane energy 2|p|²/m is under 0.01 eV. The first transition at that point whose mean Kane energy is 1 eV or more lies 0.24 eV higher.", "Direct absorption that is under 1 per μm, but can still matter in a thick piece, begins at the least direct gap of 4.17 eV.", "Some polarisation reaches 1 per μm at 4.42 eV, and at 4.73 eV all of them do, a spread of 0.31 eV. The first polarisation lies at 50° from a and the last at 21° from c, 84° apart.", "Up to 11 eV, the mean ε₂, smoothed, has a peak of 3.8 at 9.8 eV.", "The onsets share the error of HSE06's gap. In our tests on crystals other than halides to which it gave 4 to 6 eV, HSE06 missed 14 measured band gaps by 0.4 eV on average, nearly always too narrow, and 28 edges of absorption by as much, either way."]}, "run_times": {"this_property": ["HSE06 single point with band energies (16 atoms, 24 k-points, bands at 3 k-points): 22 s on 16 vCPUs (AMD EPYC).", "r²SCAN single point with independent-particle optics, 2 runs (16 atoms, 84 k-points): 20 s (1 k-point for the optics, 36 empty bands) and 6.0 min (60 empty bands) on 4 vCPUs (AMD EPYC).", "Together these used 31 vCPU-minutes."]}}